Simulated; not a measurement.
{"formula": "ZnIn2Te2Se2", "space_group": "P1", "property": "Pockels effect", "method": {"name": "r²SCAN perturbation theory for χ⁽²⁾, the Raman tensors and the Born charges, and r²SCAN+rVV10 finite displacements for the vibrations at Γ, in a clamped cell at 0 K and at low optical frequency", "program": "The DFT code, with our own scripts for combining those by Veithen, Gonze and Ghosez's formula", "known_error": "In our tests on three crystals whose gaps in r²SCAN are under 1.5 eV, CdSe's r was 0.9 times the measured one, GaAs's 1.4 times, and CuCl's had the wrong sign."}, "notes": ["r is in Voigt's notation, with x along a, y along b and z normal to both. Symmetry gives the entries that aren't listed, and all change sign in the inverted crystal.", "Each largest value is over all polarisations of the light and directions of the field. The field's sense, which isn't given, is the one that makes r positive, and its parts' signs follow that.", "A field E changes the refractive index n by −n³rE/2.", "The electrons' and the ions' parts are given for the six largest entries only.", "The values leave out spin–orbit coupling.", "The remaining notes are on the crystal's structure and ground state.", "The gap in r²SCAN+rVV10 is typically 20 to 30% too narrow, by our tests.", "With spin–orbit coupling a gap in r²SCAN+rVV10 is usually too narrow, so it needn't be nearer the real one than the gap without."], "values": {"largest_r_pm_per_V": 6.34, "largest_n3r_pm_per_V": 147, "largest_n3r_over_the_permittivity_along_the_field_pm_per_V": 13.1, "of_the_largest_r": {"light_polarised": "at θ = 55° from z and φ = −52° from x", "field": "at θ = 48° from z and φ = −52° from x", "electrons_part_pm_per_V": 5.47, "ions_part_pm_per_V": 0.87, "clamped_permittivity_along_the_field": 11.3, "vibrations_that_give_most": [{"frequency_cm-1": 76, "part_pm_per_V": 0.55, "kinetic_energy": "40% on Te, 24% on In, 19% on Zn and 18% on Se"}, {"frequency_cm-1": 146, "part_pm_per_V": -0.33, "kinetic_energy": "63% on Te and 22% on Se"}, {"frequency_cm-1": 58, "part_pm_per_V": 0.32, "kinetic_energy": "41% on In, 32% on Te and 18% on Se"}]}, "r_pm_per_V": {"r63": -5.15, "r52": -4.58, "r41": -4.47, "r43": -1.1, "r32": -0.95, "r42": 0.67, "r22": -0.64, "r53": -0.6, "r23": 0.58, "r11": -0.54, "r33": 0.54, "r12": 0.34, "r61": 0.3, "r51": -0.24, "r21": 0.22, "r62": 0.17, "r31": -0.12, "r13": -0.07}, "electrons_parts_pm_per_V": {"r63": -4.28, "r52": -4.27, "r41": -4.13, "r43": -0.68, "r32": -0.69, "r42": 0.24}, "ions_parts_pm_per_V": {"r63": -0.87, "r52": -0.32, "r41": -0.34, "r43": -0.42, "r32": -0.26, "r42": 0.42}, "refractive_indices_for_light_polarised": {"at θ = 46° from z and φ = 108° from x": 2.768, "at θ = 78° from z and φ = 7° from x": 2.779, "at θ = 46° from z and φ = −95° from x": 2.881}}, "structure": {"cell": {"a": 5.873, "b": 5.975, "c": 7.273, "alpha": 113.28, "beta": 113.78, "gamma": 89.95}, "sites": [["Zn", "1a", 0, 0, 0], ["In", "1a", 0.5018, 0.4708, 0.0062], ["In", "1a", 0.7307, 0.2332, 0.5034], ["Te", "1a", 0.1323, 0.6365, 0.7302], ["Te", "1a", 0.9264, 0.8531, 0.2739], ["Se", "1a", 0.344, 0.367, 0.2568], ["Se", "1a", 0.6118, 0.0805, 0.7504]], "relaxed_in": "r²SCAN+rVV10", "starting_structure": "a calculated one from the Open Quantum Materials Database"}, "ground_state": {"method": "r²SCAN+rVV10", "program": "dft", "energy_above_hull_meV_per_atom": 10, "magnetic_order": "none"}, "notes_on_the_results": {"notes": ["The electrons' response keeps r²SCAN's own gap, which is about 1.3 eV on its k-mesh, though a mesh can miss the band edges. The cell is clamped, as above its acoustic resonances, so the part that a piezoelectric strain adds is left out.", "The product n³r is largest for about the same light and field as r.", "The ratio of n³r to the clamped permittivity along the field is largest for about the same light and field as n³r. That permittivity is 11.2."]}, "run_times": {"this_property": ["r²SCAN DFPT Raman tensors and χ⁽²⁾ with their ground state (7 atoms, 4×4×4 k-mesh, 990-point k-mesh for the density and further k-points of its own for the field's response): 31 min on 16 vCPUs (AMD EPYC).", "r²SCAN+rVV10 finite-difference Γ-point phonons with their ground state (7 atoms, 150 k-points): 5.6 min on 16 vCPUs (AMD EPYC).", "r²SCAN DFPT permittivity and Born charges with their ground state (7 atoms, 150 k-points, 567-point k-mesh for the density and further k-points of its own for the field's response): 3.6 min on 16 vCPUs (AMD EPYC).", "Together these used 11 vCPU-hours."]}}